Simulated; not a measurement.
{"material": "FeAl", "family": "compounds of solder joints and wire bonds", "design": {"compound": "FeAl", "pad": "Fe", "solder": "Al"}, "method": "r²SCAN with PAW at 550 eV and 0.25 eV of Methfessel–Paxton smearing, on a k-mesh that stands for a block about 54 Å wide (80 Å for cells of up to eight atoms). The cell and atoms are relaxed within their starting symmetry, from a measured structure or a listed one that a learned potential may have relaxed. The elements and rivals were relaxed beforehand in the same way. Where a crystal has no moments and its bands overlap by under 0.4 eV, its gap is given too, in r²SCAN and HSE06, without spin–orbit coupling.", "check_against_measurements": {"summary": "For plain compounds the change of volume passed its check against diffraction, where differences between two missed by 1.6 percentage points (root mean square, 106 crystals), or 2.1 for those of Fe and Co (19). Differences in the heat missed calorimetry's by 11 kJ for each mole of atoms on 44 crystals, and by 9 on 8 of Fe and Co. Young's modulus was compared with measurements on 15, one of them calculated in another structure, while Fe₃Al, tried later, gave no value. The energy above rivals is unchecked.", "properties": {"change of volume": {"bar": "met", "least_change_taken_as_resolved": "2.2 percentage points"}, "heat of reaction": {"bar": "missed, with an error in a change of 11 kJ for each mole of atoms, against a bar of 8 and 27 for predicting no change", "least_change_taken_as_resolved": "11.1 kJ/mol of atoms"}, "Young's modulus": {"bar": "missed, with an error in a ratio of a factor of 1.33, against a bar of 1.22 and 1.58 for predicting no change", "least_change_taken_as_resolved": "34%"}}}, "no_result": "In r²SCAN at 0 K this ordered structure is unstable against a strain, so it has no modulus. The real compound may still be stable.", "run_times": ["r²SCAN relaxation of the cell, 4 runs (2 atoms): 7 to 54 s each on 4 vCPUs (AMD EPYC).", "r²SCAN relaxation in a strained cell, 3 runs (2 atoms): 52 to 94 s each on 4 vCPUs (AMD EPYC)."]}